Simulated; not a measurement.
{"formula": "CaPtIn3", "space_group": "Pnma", "property": "electric field gradients and quadrupole couplings", "method": {"name": "r²SCAN", "program": "dft", "known_error": "These runs use's own PAW data, which differ from the ground state's."}, "notes": ["The gradients are for atoms at rest. Vzz is the tensor's principal value of largest size. A coupling is the size of eQVzz/h, for the isotope's tabulated quadrupole moment Q (Stone, IAEA, INDC(NDS)-0833, 2021). A site's number counts its element's sites in the structure's order.", "Spin–orbit coupling is left out, which can move the gradients at and beside Pt and In. In our tests it moved some heavy elements' by next to nothing, and Bi's in Bi₂Se₃ by over half.", "We haven't compared a gradient at Pt with measurement, so the known error doesn't cover it."], "caution": "Some of these results are doubtful; see the notes after them.", "structure": {"cell": {"a": 9.016, "b": 4.413, "c": 11.896}, "sites": [["Ca", "4c", 0.199, 0.25, 0.001], ["Pt", "4c", 0.1207, 0.25, 0.6397], ["In", "4c", 0.057, 0.25, 0.4125], ["In", "4c", 0.3483, 0.25, 0.2898], ["In", "4c", 0.4088, 0.25, 0.6965]], "relaxed_in": "r²SCAN", "starting_structure": "a calculated one from the Alexandria database"}, "values": {"sites": {"Ca": {"Vzz_1e21_V_per_m2": 2.01, "asymmetry": 0.43, "isotope": "43Ca", "quadrupole_coupling_size_MHz": 1.98, "highest_NQR_line_MHz": 0.416}, "Pt": {"Vzz_1e21_V_per_m2": 3.12, "asymmetry": 0.15, "Vzz_axis": "towards a neighbouring In"}, "In1": {"Vzz_1e21_V_per_m2": -5.8, "asymmetry": 0.89, "isotope": "115In", "quadrupole_coupling_size_MHz": 108, "highest_NQR_line_MHz": 16.8}, "In2": {"Vzz_1e21_V_per_m2": 6.5, "asymmetry": 0.83, "isotope": "115In", "quadrupole_coupling_size_MHz": 121, "highest_NQR_line_MHz": 19.0}, "In3": {"Vzz_1e21_V_per_m2": -22.4, "asymmetry": 0.01, "isotope": "115In", "quadrupole_coupling_size_MHz": 418, "highest_NQR_line_MHz": 69.6}}}, "ground_state": {"method": "r²SCAN", "program": "dft", "energy_above_hull_meV_per_atom": 45, "magnetic_order": "none"}, "notes_on_the_results": {"notes": ["At Pt, a coarser mesh of k-points changes the gradient by 10%.", "Among the atoms of Pt, Vzz lies along 2 different directions.", "By Löwdin's projections in the DFT code, Pt's d orbitals hold 9.09 electrons, and dxy + dx²−y² − (dxz + dyz)/2 − dz² is 0.00, with z along the axis of Vzz. These counts move charge from anions to cations, so they compare only between sites with like neighbours, and to about 0.03 electron. A positive imbalance makes Vzz more positive, but uneven p orbitals, which aren't counted, often outweigh it.", "The gradient at Pt is what is left of large parts that cancel.", "At Ca, In1, In2 and In3, a coarser mesh of k-points may change the gradient by up to a quarter, or by 0.04 × 10²¹ V/m² where it is small.", "Where the asymmetry is near 1, Vzz's sign and axis say little."]}, "run_times": {"this_property": ["r²SCAN single point with electric field gradients (20 atoms, 400 k-points): 91 s on 4 vCPUs (Intel Xeon).", "r²SCAN single point with electric field gradients on a coarser k-mesh as a check (20 atoms, 192 k-points): 1.9 min on 4 vCPUs (Intel Xeon).", "r²SCAN single point (20 atoms, 192 k-points): 44 s on 16 vCPUs (Intel Xeon).", "Together these used 25 vCPU-minutes."]}}